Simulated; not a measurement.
{"formula": "KNpSnBr6", "space_group": "P-31c", "property": "refractive index and optical absorption", "method": {"name": "r²SCAN+rVV10 by independent particles, moved to HSE06's gap, without excitons, local fields, phonons or spin–orbit coupling", "program": "dft", "known_error": "We have no test on magnets, and in our tests on 54 other crystals with direct gaps over 1.2 eV, it missed the refractive index measured below the gap by 3% on average."}, "notes": ["In a magnet one shift for all transitions is crude, and those within an ion's own shell, which colour many such crystals, are missing. With Np, spin–orbit coupling could lower the edge by anything from almost nothing to about 1.2 eV, and no value from this spectrum is corrected for that. If p, d or f levels of Np form a band edge, spin–orbit coupling mixes them, which can brighten a weak or forbidden transition, though not one that parity forbids. r²SCAN+rVV10 misplaces the f levels of Np, so the transitions from or to them are unreliable.", "Spin–orbit coupling, which is left out, splits a partly filled f shell, and may change the gap and this spectrum markedly.", "The onsets share the error of HSE06's gap. We have no test on such magnets, and in our tests on four magnetic dioxides of actinides HSE06 missed the measured gap by 0.3 eV on average.", "The remaining notes are on the crystal's structure and ground state.", "A partly filled 5f shell has several states in r²SCAN, and a calculation can end in one that is up to 0.1 eV per atom above the lowest, with another gap and another ranking of the magnetic orders.", "The ground state's moments on neptunium are the spins alone, without the orbital moments that spin–orbit coupling brings. The real moments on neptunium, and their order, may be quite different, or they may vanish.", "r²SCAN puts the filled 5f levels of neptunium too high and the empty ones too low, so the real gap may be much wider than r²SCAN's, as it was by 1.5 to 2 eV in our tests of three dioxides.", "r²SCAN+rVV10 can choose the wrong magnetic order, or give one to a crystal that really has none."], "caution": "The crystal's structure or ground state is in some doubt; see the notes after the results.", "structure": {"cell": {"a": 7.555, "c": 13.572}, "sites": [["K", "2b", 0, 0, 0], ["Np", "2c", "1/3", "2/3", 0.25], ["Sn", "2d", "2/3", "1/3", 0.25], ["Br", "12i", 0.0076, 0.3685, 0.1266]], "relaxed_in": "r²SCAN+rVV10", "starting_structure": "a calculated one from the Alexandria database"}, "values": {"refractive_index_at_long_wavelengths": 1.84, "electronic_permittivity": 3.37, "refractive_index_at_589_nm": 1.88, "refractive_index_at_589_nm_by_polarisation": {"across c": 1.89, "along c": 1.86}, "birefringence_at_long_wavelengths": 0.025, "birefringence_at_589_nm": 0.027, "abbe_number": 28, "onset_of_direct_absorption_at_1_per_μm_eV": 4.76, "onset_above_band_gap_eV": 1.03, "onset_of_direct_absorption_at_10_per_μm_eV": 5.01, "direct_absorption_at_589_nm_per_μm": 0, "efficiency_of_an_ideal_solar_cell_0.5_μm_thick_by_direct_absorption_percent": 0.0}, "ground_state": {"method": "r²SCAN+rVV10", "program": "dft", "energy_above_hull_meV_per_atom": 62, "magnetic_order": "ferromagnetic", "kind_of_order_is_decided_in_this_method": false}, "notes_on_the_results": {"notes": ["Every transition is moved up by 1.83 eV, which makes the least direct gap 3.73 eV, as in HSE06. That is also its band gap.", "The transition across r²SCAN+rVV10's least direct gap, at Γ, is forbidden or nearly so: its Kane energy 2|p|²/m is under 0.01 eV. The first transition at that point whose mean Kane energy is 1 eV or more lies 1.52 eV higher.", "Direct absorption that is under 1 per μm, but can still matter in a thick piece, begins at the least direct gap of 3.73 eV.", "The polarisations' onsets lie close together: their spread, from where one reaches 1 per μm to where all do, is 0.04 eV.", "Up to 11 eV, the mean ε₂, smoothed by 0.1 eV, has peaks of 1.6 at 5.2 eV, 8.5 at 6.1 eV, 7.1 at 7.6 eV and 3.9 at 10.4 eV.", "The remaining notes are on the crystal's structure and ground state.", "The magnetic order is undecided, since the lowest states are too close to rank with confidence. The spins lie 7.6 Å or more apart and hardly couple, so they would be paramagnetic at all but the lowest temperatures."]}, "run_times": {"this_property": ["HSE06 single point with band energies (18 atoms, 12 k-points, bands at 2 k-points, spin-polarised): 9.7 min on 16 vCPUs (Intel Xeon).", "HSE06 single point with band energies (18 atoms, 12 k-points, bands at 2 k-points, spin-polarised): 3.8 min on 32 vCPUs (Intel Xeon).", "PBEsol+U single point, 3 runs (18 atoms, 2×2×2 k-mesh, spin-polarised): 24 s to 1.9 min each on 4 vCPUs (Intel Xeon), summing to 2.9 min.", "PBEsol+U search for the lowest filling of the orbitals (18 atoms, 2×2×2 k-mesh, spin-polarised, light settings): 2.9 min on 4 vCPUs (Intel Xeon).", "r²SCAN+rVV10 single point with independent-particle optics, 2 runs (18 atoms, 75 k-points, spin-polarised): 64 s (1 k-point for the optics, 62 empty bands) and 15 min (137 empty bands, k·p interpolation between the k-points) on 16 vCPUs (Intel Xeon).", "Together these used 9.3 vCPU-hours."]}}